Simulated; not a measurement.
{"formula": "La2Si2O7", "space_group": "C2/m", "property": "point defect", "of": {"defect": "P on Si's site"}, "method": {"name": "r²SCAN supercell at one k-point, searched from several starting structures in PBEsol, corrected for its size, and set against HSE06's band edges", "program": "VASP 6.6.1, with our DFT code for the band edges and the permittivity, and pydefect 0.10.1 for the correction"}, "notes": ["Charges from +1 to −1 were calculated, in a supercell of 66 atoms whose images lie 9.5 Å apart. There, at one mean-value k-point, away from Γ, VASP relaxed twelve defect structures with PBEsol, and then, with r²SCAN, the best at each charge that the defect held. A relaxation stops, often at its first step in the second functional, once it is predicted to gain under 4 meV more in the first or 8 meV in the second, and that gain is counted. One that runs out of steps may have up to 50 meV left. The size correction (after Kumagai and Oba) uses a static permittivity of 9.8 to 11.5 by axis.", "The remaining notes are on the crystal's structure and ground state.", "The gap in r²SCAN is typically 20 to 30% too narrow, by our tests."], "caution": "Some of these results are doubtful; see the notes after them.", "values": {"host_band_gap_eV": 6.22, "stable_charges": [1, -1], "transition_levels": [{"charges": "+1/-1", "above_valence_band_eV": 4.83, "below_conduction_band_eV": 1.39}], "formation_energy_with_fermi_level_at_valence_band_top_eV": {"+1": -2.86, "-1": 6.8}, "formation_energy_with_fermi_level_in_mid_gap_eV": 0.25, "growth_for_these_energies": {"favours_the_defect": "most", "chemical_potentials_from_elements_at_0_K_eV": {"P": -0.04, "Si": -1.17}, "in_equilibrium_with": ["the phases into which the crystal would decompose, in its place", "solid SiO₂ from the Materials Project", "solid La₂SiO₅ from the Materials Project", "solid LaP₇ from the Materials Project", "solid LaPO₄ from the Materials Project"]}}, "structure": {"cell": {"a": 7.269, "b": 9.497, "c": 4.771, "beta": 100.81}, "sites": [["La", "4g", 0, 0.3029, 0], ["Si", "4i", 0.2116, 0, 0.4194], ["O", "2c", 0, 0, 0.5], ["O", "4i", 0.3647, 0, 0.7146], ["O", "8j", 0.2344, 0.1415, 0.2347]], "relaxed_in": "r²SCAN", "starting_structure": "a calculated one from the Alexandria database"}, "ground_state": {"method": "r²SCAN", "program": "our DFT code", "energy_above_hull_meV_per_atom": 62, "magnetic_order": "none"}, "notes_on_the_results": {"notes": ["Aligned by the mean electrostatic potential, HSE06's valence-band top lies 0.76 eV below r²SCAN's, and its conduction-band bottom 0.37 eV above r²SCAN's, whose gap is 5.09 eV with the supercell's settings. Unless it is said below, a deep level stays put while those edges move, so its depth changes by that edge's shift.", "The level (+1/−1) takes more than one electron at once (negative U), and there the charge 0 lies 0.17 eV higher with its electron self-trapped (and its self-interaction taken out).", "At a charge of +1, it has 4 O at 1.52 to 1.57 Å, where Si had 4 O at 1.62 to 1.65 Å. At a charge of −1, it has 3 O at 1.62 Å, where Si had 4 O at 1.62 to 1.65 Å (of which 1 O is now 2.62 Å away), and lies 0.3 Å off the site, and one O atom has moved 1.4 Å off its site.", "These energies put the crystal 16 meV per atom above its competing phases of other formulas, which is within the functional's error, so it is taken as level with them, which narrows the chemical potentials' range or fixes them.", "The following capture's numbers are only for information, and aren't settled, since one of its two states is never stable. At a charge of 0 the defect can capture a hole from the valence-band top, which frees 5.00 eV. The atoms then move, by 5.8 amu^½ Å in mass-weighted distance, and give 1.51 eV to phonons, so the emission peaks at 3.49 eV. Of that relaxation, 0.39 eV is the correction for the cell's size, mostly for the ions' polarisation beyond it. The motion and its forces are only those within the cell. By the forces that set off that motion, the phonons' mean energy is 54 meV, and so the Huang–Rhys factor is 28. That makes the band 0.67 eV wide at half its height in the cold, and 0.76 eV at 300 K. The two states' parabolas cross 2.0 eV up, which is the classical barrier to capture without light. Any error in HSE06's gap passes into these energies. This capture is at the level (+1/0), 5.00 eV above the valence-band top and 1.22 eV below the conduction-band bottom. That isn't among the levels above, since the state at a charge of 0 misses being stable by 0.17 eV where it comes nearest. In that state the electron traps itself. 100% of its orbital is on one La. The La's 6 bonds to O, of 2.39 to 2.61 Å, lengthen by between 0.16 and 0.31 Å.", "Much of the conduction-band bottom lies on La, whose 4f levels r²SCAN misplaces, so the defect's levels are less sure than usual.", "With the Fermi level at the valence-band top, the formation energy is 2.14 eV at a charge of 0. By these runs that charge is never stable.", "O₂ is taken as no richer than at 1000 K and 1 bar, and all else is at 0 K. With the Fermi level less than 2.86 eV above the valence-band top its energy is below zero, so it would form until it had pushed the Fermi level back.", "Only the nearest neighbours are listed, so longer bonds may be left out. HSE06 often makes so wide a gap too narrow, by a few tenths of an eV or, in the widest, by over 2 eV, so levels may lie further from one edge or both than is given, and one just inside the true gap may be missed. The edges' error also passes into the formation energies of charged states, and of those with a shallow or localised carrier.", "The remaining notes are on the crystal's structure and ground state.", "The crystal lies 62 meV per atom above another structure of this formula, in space group P4_1."], "on_the_method": {"known_error": "Twenty donors' levels were 0.15 eV from measured ones on average, but the seven deeper than 0.1 eV were 0.4 off and the worst 1.4; formation energies were 0.5 eV off for Schottky and Frenkel pairs, nearly all in halides, and a like calculation of neutral oxygen vacancies was 0.8 eV off."}}, "run_times": {"this_property": ["Our DFT code, r²SCAN single point (11 atoms, 75 k-points): 8 s on 4 vCPUs (AMD EPYC).", "Our DFT code, HSE06 single point with band energies (11 atoms, 36 k-points, bands at 3 k-points): 42 s on 16 vCPUs (AMD EPYC).", "Our DFT code, r²SCAN single point with band energies (11 atoms, 135 k-points, bands at 4 k-points): 10 s on 4 vCPUs (AMD EPYC).", "Our DFT code, r²SCAN DFPT Γ-point phonons, permittivity and Born charges with their ground state (11 atoms, 75 k-points, further k-points of its own for the field's response): 17 s on 16 vCPUs (AMD EPYC).", "pydefect, finite-size charge corrections, 19 runs: 2 to 3 s each on 4 vCPUs, summing to 44 s.", "Its runs, timed or not, include those on the perfect crystal, and any on an element, but not those behind its hull of competing phases."]}}